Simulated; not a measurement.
{"formula": "Pu3SeBr7", "space_group": "P3m1", "property": "band gap", "method": {"name": "HSE06, without phonons or spin–orbit coupling", "program": "dft", "known_error": "We have no test on such magnets, and in our tests on four magnetic dioxides of actinides HSE06 missed the measured gap by 0.3 eV on average."}, "notes": ["The least direct gap is taken within one spin.", "Spin–orbit coupling, which is left out, splits a partly filled f shell, and may change this gap markedly.", "The remaining notes are on the crystal's structure and ground state.", "A partly filled 5f shell has several states in r²SCAN, and a calculation can end in one that is up to 0.1 eV per atom above the lowest, with another gap and another ranking of the magnetic orders.", "r²SCAN puts the filled 5f levels of plutonium too high and the empty ones too low, so the real gap may be much wider than r²SCAN's, as it was by 1.5 to 2 eV in our tests of three dioxides.", "r²SCAN+rVV10 can choose the wrong magnetic order, or give one to a crystal that really has none."], "caution": "The crystal's structure or ground state is in some doubt; see the notes after the results.", "values": {"band_gap_eV": 2.93, "gap_type": "indirect", "valence_top_at": "A", "conduction_bottom_at": "H", "least_direct_gap_eV": 2.99, "least_direct_gap_at": "A", "band_gap_with_spin_orbit_eV": null}, "structure": {"cell": {"a": 8.504, "c": 6.249}, "sites": [["Pu", "3d", 0.1621, 0.8379, 0], ["Se", "1a", 0, 0, 0.2402], ["Br", "1b", "1/3", "2/3", 0.7383], ["Br", "3d", 0.4933, 0.5067, 0.2445], ["Br", "3d", 0.8378, 0.1622, 0.7442]], "relaxed_in": "r²SCAN+rVV10", "starting_structure": "a calculated one from the Alexandria database"}, "ground_state": {"method": "r²SCAN+rVV10", "program": "dft", "energy_above_hull_meV_per_atom": 75, "band_gap_eV": 0.89, "band_gap_with_spin_orbit_eV": 0.76, "magnetic_order": "ferromagnetic", "kind_of_order_is_decided_in_this_method": false}, "notes_on_the_results": {"notes": ["Both edges belong to the majority spin.", "HSE06 with spin–orbit coupling isn't set up here for magnets. The change that the coupling makes in r²SCAN+rVV10 would leave a gap of 2.80 eV, but what it does to this partly filled shell there needn't hold in HSE06.", "The remaining notes are on the crystal's structure and ground state.", "The ground state's moments on plutonium are the spins alone, without the orbital moments that spin–orbit coupling brings. The real moments on plutonium, and their order, may be quite different, or they may vanish.", "The magnetic order is undecided, since the lowest states are too close to rank with confidence."]}, "run_times": {"this_property": ["HSE06 single point with band energies (11 atoms, 36 k-points, bands at 2 k-points, spin-polarised): 5.2 min on 16 vCPUs (Intel Xeon).", "HSE06 single point with band energies (11 atoms, 36 k-points, bands at 2 k-points, spin-polarised): 2.2 min on 32 vCPUs (AMD EPYC).", "PBEsol+U single point, 2 runs (11 atoms, 9 k-points, spin-polarised): 25 to 37 s each on 4 vCPUs (Intel Xeon).", "PBEsol+U search for the lowest filling of the orbitals (11 atoms, 9 k-points, spin-polarised, light settings): 59 s on 4 vCPUs (Intel Xeon).", "Together these used 2.7 vCPU-hours."]}}